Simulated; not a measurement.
{"formula": "CuZnFe4O8", "space_group": "R3m", "property": "band gap", "method": {"name": "HSE06, without phonons or spin–orbit coupling", "program": "dft", "known_error": "In our tests on 44 magnetic insulators of 3d metals, HSE06 missed the measured gap, mostly an edge of absorption, by 0.7 eV on average, and was usually too wide."}, "notes": ["The least direct gap is taken within one spin.", "HSE06's band edges were sought on its k-mesh, at points where the ground state's bands lie at or near their edges, and where its own levels pointed to a narrower gap. So a place that symmetry doesn't fix is usually taken from those bands, and is only rough.", "HSE06 can hold up moments and open a false gap in a compound that is really a metal, as many with one d electron or a mixed valence are.", "Coordinates of k are in the reciprocal axes of the conventional cell.", "The remaining notes are on the crystal's structure and ground state.", "r²SCAN binds monovalent Cu in oxides too weakly against divalent Cu and the metal, by about 0.1 eV for each Cu atom in our test against measurement. So it makes Cu₂O unstable against CuO and Cu, though the real one is stable.", "r²SCAN+U can choose the wrong magnetic order, or give one to a crystal that really has none."], "caution": "Some of these results are doubtful; see the notes after them.", "values": {"band_gap_eV": 2.03, "gap_type": "indirect, but nearly direct", "valence_top_at": "near k = (0.2, 0.2, 1.2)", "conduction_bottom_at": "Γ", "least_direct_gap_eV": 2.06, "least_direct_gap_at": "Γ", "sizes_of_the_largest_moments_within_atomic_spheres_μB": {"Fe": 4.01, "Cu": 0.77, "O": 0.32}}, "structure": {"cell": {"a": 5.964, "c": 14.474}, "sites": [["Cu", "3a", 0, 0, 0], ["Zn", "3a", 0, 0, 0.3767], ["Fe", "3a", 0, 0, 0.6219], ["Fe", "9b", 0.1685, 0.8315, 0.8321], ["O", "3a", 0, 0, 0.2411], ["O", "3a", 0, 0, 0.7547], ["O", "9b", 0.1553, 0.8447, 0.0885], ["O", "9b", 0.1734, 0.8266, 0.5779]], "relaxed_in": "r²SCAN+U (U = 2.5 eV on Fe)", "starting_structure": "a calculated one from the Materials Project"}, "ground_state": {"method": "r²SCAN+U", "program": "dft", "energy_above_hull_meV_per_atom": 41, "band_gap_eV": 0.0, "magnetic_order": "ferrimagnetic"}, "notes_on_the_results": {"notes": ["Those differ slightly, which adds to the error of any difference between the runs, and can by itself fail a check.", "Both edges belong to the minority spin.", "HSE06's state is the lower of two that were found with the d or f orbitals filled differently, by 51 meV per atom.", "The structure was relaxed as a metal's, since r²SCAN+U leaves it no gap.", "The remaining notes are on the crystal's structure and ground state.", "The Cu ions lie on a symmetry axis and, by a rough count from the net moment, may have their d level partly filled, and no run started from a Jahn–Teller distortion that alternates from ion to ion. So r²SCAN+U could have missed a gap that needs such a distortion, or an order of the orbitals or charges.", "The crystal comes out as a metal with its U, which suits insulators: a U favours moments, and an order of charges or orbitals that would open a gap can be missed."]}, "run_times": {"this_property": ["HSE06 single point with band energies (14 atoms, 5×5×5 k-mesh, bands at 12 k-points, spin-polarised): 7.6 min on 16 vCPUs (AMD EPYC).", "PBEsol+U single point, 3 runs (14 atoms, 16 k-points, spin-polarised): 7 to 12 s each on 4 vCPUs (AMD EPYC), summing to 30 s.", "PBEsol+U search for the lowest filling of the orbitals (14 atoms, 16 k-points, spin-polarised, light settings): 93 s on 4 vCPUs (AMD EPYC).", "PBEsol+U single point, 3 runs (14 atoms, 16 k-points, spin-polarised): 8 to 10 s each on 4 vCPUs (AMD EPYC), summing to 26 s.", "HSE06 single point with band energies, 2 runs (14 atoms, 5×5×5 k-mesh, spin-polarised): 2.4 min (bands at 7 k-points) and 2.7 min (bands at 12 k-points) on 16 vCPUs (AMD EPYC).", "Together these used 3.6 vCPU-hours."]}}